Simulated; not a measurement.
{"formula": "Ta2O5", "space_group": "C2/c", "property": "point defect", "of": {"defect": "interstitial Al"}, "method": {"name": "r²SCAN supercell at one k-point, searched from several starting structures in PBEsol, corrected for its size, and set against HSE06's band edges, with the energies of the states that are stable or nearly so from a larger supercell of 168 atoms", "program": "VASP 6.6.1, with our DFT code for the band edges and the permittivity, and pydefect 0.10.1 for the correction", "known_error": "This sort of defect wasn't checked systematically, but donors' levels deeper than 0.1 eV were 0.4 eV from measured ones on average, and anion vacancies' 0.6 eV; formation energies were 0.5 eV off for Schottky and Frenkel pairs, nearly all in halides, and a like calculation of neutral oxygen vacancies was 0.8 eV off; those tests had no larger supercell."}, "notes": ["Charges from +3 to +1 were calculated, in a supercell of 70 atoms whose images lie 9.7 Å apart. There, at one mean-value k-point, away from Γ, VASP relaxed 20 defect structures with PBEsol, and then, with r²SCAN, the best at each charge that the defect held. A relaxation stops, often at its first step in the second functional, once it is predicted to gain under 4 meV more in the first or 8 meV in the second, and that gain is counted. One that runs out of steps may have up to 50 meV left. The size correction (after Kumagai and Oba) uses a static permittivity of 20 to 47 by axis.", "Only its likeliest places were calculated, so a lower one may have been missed. Only the nearest neighbours are listed, so longer bonds may be left out. In such a compound of Ta, HSE06's gap may be too wide as well as too narrow, and the levels' depths err with it. The edges' error also passes into the formation energies of charged states, and of those with a shallow or localised carrier.", "The remaining notes are on the crystal's structure and ground state.", "In a wide-gap oxide of Ti, V, Nb, Ta, Mo or W, the gap in r²SCAN is typically 0 to 15% below the measured edge of absorption, by our tests."], "caution": "Some of these results are doubtful; see the notes after them.", "structure": {"cell": {"a": 12.82, "b": 4.867, "c": 5.534, "beta": 103.83}, "sites": [["Ta", "8f", 0.1403, 0.2463, 0.2653], ["O", "4e", 0, 0.1032, 0.25], ["O", "8f", 0.1103, 0.4452, 0.975], ["O", "8f", 0.2049, 0.0707, 0.6276]], "relaxed_in": "r²SCAN", "starting_structure": "a calculated one from the Open Quantum Materials Database"}, "values": {"host_band_gap_eV": 4.69, "stable_charges": [3, 2, 1], "further_charges_may_be_stable": true, "transition_levels": [{"charges": "+3/+2", "above_valence_band_eV": 3.98, "below_conduction_band_eV": 0.71, "kind": "electron localised at the defect"}, {"charges": "+2/+1", "above_valence_band_eV": null, "below_conduction_band_eV": null}], "formation_energy_with_fermi_level_at_valence_band_top_eV": {"+3": -10.74, "+2": -6.75, "+1": null}, "formation_energy_with_fermi_level_in_mid_gap_eV": -3.7, "growth_for_these_energies": {"favours_the_defect": "most", "chemical_potentials_from_elements_at_0_K_eV": {"Al": -2.02}, "in_equilibrium_with": ["solid Al₂Ta₆O₁₁ from our own calculations", "solid AlTaO₄ from the Materials Project"]}, "unpaired_electrons": {"+3": 0, "+2": 1}, "capture_of_a_carrier": {"charge_before": 2, "captures": "hole", "zero_phonon_line_eV": 3.99, "relaxation_energy_eV": 0.82, "mean_phonon_energy_meV": 83, "huang_rhys_factor": 9.9, "classical_barrier_to_nonradiative_capture_eV": 3.06, "emission_peak_if_radiative_eV": 3.17, "emission_width_at_300_K_eV": 0.64}}, "ground_state": {"method": "r²SCAN", "program": "our DFT code", "energy_above_hull_meV_per_atom": 0, "magnetic_order": "none"}, "notes_on_the_results": {"notes": ["Aligned by the mean electrostatic potential, HSE06's valence-band top lies 0.72 eV below r²SCAN's, and its conduction-band bottom 0.33 eV above r²SCAN's, whose gap is 3.64 eV with the supercell's settings. These values leave out spin–orbit coupling, which narrows the ground state's gap by 0.04 eV. Unless it is said below, a deep level stays put while those edges move, so its depth changes by that edge's shift.", "With r²SCAN, VASP also relaxed the states that are stable or nearly so in a larger supercell, of 168 atoms whose images lie 12.8 Å apart, and corrected them likewise. That changed their energies by +0.13 eV at +3 and 0.00 eV at +2 with the electron trapped. The results include those changes, while the structures, the relaxation that follows a capture and any other state's energy are the first cell's. Counting from the valence-band top, the first cell alone gave (+3/+2) at 4.12 eV; (+2/+1) not settled; (+1/0) not settled. A still larger cell might move (+3/+2) and the formation energy by up to as much again, either way.", "At the level (+3/+2) the electron is localised on a single Ta (one with 6 O neighbours). Its energy is taken from the orbital that it fills, in the distorted cell with that orbital empty, since r²SCAN would spread it out, and moves with the conduction-band bottom from r²SCAN to HSE06. The level (+2/+1) isn't given: a further electron may well be held like the one before it, but this method can't show how deeply. It isn't known whether the defect can turn negative.", "At a charge of +3, it has 6 O at 1.83 to 2.05 Å. At a charge of +2 the defect has the localised electron. 66% of its orbital is on one Ta. The Ta's 6 bonds to O, of 1.96 to 2.04 Å, change by between −0.01 and +0.09 Å.", "From its element at 0 K, whatever else that would form, it costs 2.02 eV less.", "At a charge of +2 the defect can capture a hole from the valence-band top, which frees 3.99 eV. The atoms then move, by 1.7 amu^½ Å in mass-weighted distance, and give 0.82 eV to phonons, so the emission peaks at 3.17 eV. Of that relaxation, 0.36 eV is the correction for the cell's size, mostly for the ions' polarisation beyond it. The motion and its forces are only those within the cell. By the forces that set off that motion, the phonons' mean energy is 83 meV, and so the Huang–Rhys factor is 9.9. That makes the band 0.61 eV wide at half its height in the cold, and 0.64 eV at 300 K. The two states' parabolas cross 3.1 eV up, which is the classical barrier to capture without light. Any error in HSE06's gap passes into these energies. Stiff modes rule the phonons' mean energy, so the Huang–Rhys factor is a lower bound. The hole is taken from its band's edge, though by this method it first traps itself in this crystal, by 0.51 eV, which would lower the zero-phonon line by as much. In our tests in GaN, this method's emission peaks were 0.15 to 0.9 eV too low.", "Whether a charge more negative than +1 is stable isn't known, since that turns on an energy that this method can't give.", "These numbers aren't settled, and are only for information. With the Fermi level at the valence-band top, the formation energy came out at −2.18 eV or less at a charge of +1 and 2.48 eV or less at 0. A bound isn't a run's energy, but that of the next charge with a weakly bound carrier added.", "O₂ is taken as no richer than at 1000 K and 1 bar, and all else is at 0 K. With the Fermi level less than 3.58 eV above the valence-band top its energy is below zero, so it would form until it had pushed the Fermi level back.", "This defect has no settled list of stable charges in HSE06 or DD-RSH-CAM, so the functionals aren't compared on those, or on whether it has donor or acceptor levels. The one level that can be compared is (+3/+2): r²SCAN, HSE06 and DD-RSH-CAM put it 85%, 89% and 83% of the way up their gaps, and differ by 6% of the gap. Levels that aren't settled in r²SCAN, HSE06 or DD-RSH-CAM are left out of this comparison, and the functionals may differ more on those. These results aren't independent: each hybrid starts from r²SCAN's structures and spins and tries no other charge, and r²SCAN takes HSE06's band edges.", "Across a series of dopants between the atoms in this crystal, r²SCAN, HSE06 and DD-RSH-CAM mostly agree on the trend of the levels that all three give as values. Among 7 dopants, 13 pairs of those levels have the same charges and lie at least 5% of the gap apart in some functional, and all three put 11 of these pairs in the same order. That leaves out any level that one of them doesn't settle, on which they may agree less. On whether a dopant can turn positive, negative, both or neither anywhere in the gap, they agree for 6 of the 6 whose stable charges all three give."]}, "run_times": {"this_property": ["Our DFT code, r²SCAN single point (14 atoms, 60 k-points): 4 s on 4 vCPUs (AMD EPYC).", "Our DFT code, HSE06 single point with band energies (14 atoms, 36 k-points, bands at 7 k-points): 61 s on 16 vCPUs (AMD EPYC).", "Our DFT code, r²SCAN single point with band energies (14 atoms, 120 k-points, bands at 4 k-points): 8 s on 4 vCPUs (AMD EPYC).", "Our DFT code, r²SCAN DFPT Γ-point phonons, permittivity and Born charges with their ground state (14 atoms, 60 k-points, further k-points of its own for the field's response): 23 s on 16 vCPUs (AMD EPYC).", "pydefect, finite-size charge corrections, 29 runs: 1 to 4 s each on 4 vCPUs, summing to 69 s.", "Its runs, timed or not, include those on the perfect crystal, and any on an element, but not those behind its hull of competing phases."]}}